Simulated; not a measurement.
{"formula": "MgHf2ZrN", "space_group": "P4/mmm", "property": "orbital make-up of the electronic states", "method": {"name": "r²SCAN, with Löwdin's projections of the states", "program": "our DFT code", "known_error": "In our tests on 61 crystals, our DFT code and VASP agreed within 0.05 eV on a centre and 1 point on a share nine times in ten, but another choice of orbitals often changes a share by 10 to 60% of itself, and typically moves a centre by 0.1 eV, or by 0.3 for an early metal's d and 0.7 for a metal's p."}, "notes": ["Our DFT code projects the states on free atoms' orbitals, made orthogonal by Löwdin's method, and our own script averages over energy, so counts and shares are approximate.", "A shell's centre is the mean energy of the middle 80% of its filled states, over all its element's atoms, and its marks are the means around their 10% and 90% points. Its count includes its share of the bonds, so a formally empty shell has one too.", "What a shell has below the lowest energy that is counted, as in the 2s bands of N, O and F, is left out, so its count can be short.", "Energies are from the Fermi level, and states are counted down to −12 eV. A shell may have gaps between its marks, so its centre is a mean and needn't be a level. Weight in a distant band can pull a mark far out, and the centre too.", "Densities of states are of both spins, and are converged to about 5%, except beside narrow peaks and in dips. Those at the Fermi level are averaged over about 0.1 eV, so beside a steep edge they take in its tail.", "The rest of the states lies in shells that aren't named, such as most elements' outer s, or in no orbital, as between the atoms. Most metals' empty p shells aren't projected on, so their neighbours' counts and shares take in part of that weight.", "These states are calculated without spin–orbit coupling, which would split Hf 5d."], "values": {"filled_shells": {"Hf 5d": {"electrons_per_atom": 3.0, "centre_eV": -2.09, "lower_mark_eV": -5.4, "upper_mark_eV": -0.4}, "Zr 4d": {"electrons_per_atom": 3.1, "centre_eV": -1.89, "lower_mark_eV": -5.2, "upper_mark_eV": -0.4}, "N 2p": {"electrons_per_atom": 4.1, "centre_eV": -5.29, "lower_mark_eV": -6.7, "upper_mark_eV": -3.7}}, "states_at_the_fermi_level_per_eV_per_atom": 0.57, "mean_states_per_eV_per_atom_in_ranges_from_the_fermi_level": {"−1.5 to 0 eV": 0.64, "−0.3 to 0 eV": 0.53, "0 to 0.3 eV": 0.53, "0 to 1.5 eV": 0.76}, "shares_at_the_fermi_level_percent": {"Hf 5d": 50, "Zr 4d": 34, "N 2p": 4, "the rest": 13}, "states_at_the_fermi_level_per_eV_per_atom_of_its_element": {"Hf 5d": 0.71, "Zr 4d": 0.96, "N 2p": 0.11}}, "structure": {"cell": {"a": 4.426, "c": 4.581}, "sites": [["Mg", "1a", 0, 0, 0], ["Hf", "2e", 0, 0.5, 0.5], ["Zr", "1c", 0.5, 0.5, 0], ["N", "1d", 0.5, 0.5, 0.5]], "relaxed_in": "r²SCAN", "starting_structure": "a calculated one from the Alexandria database"}, "ground_state": {"method": "r²SCAN", "program": "our DFT code", "energy_above_hull_meV_per_atom": 100, "magnetic_order": "none"}, "notes_on_the_results": {"notes": ["Within 1.5 eV of the Fermi level the density of states, per eV and atom and averaged over about 0.1 eV, is highest (1.32) at +0.85 eV. It stays above half of that from +0.53 to +1.28 eV. Within 1.5 eV of the Fermi level it is lowest (0.35) at +0.40 eV."]}, "run_times": {"this_property": ["Our DFT code, r²SCAN single point with density of states (5 atoms, 8×8×8 k-mesh, 3,150-point k-mesh for the density of states): 32 s on 4 vCPUs (AMD EPYC)."]}}